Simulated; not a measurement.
{"title": "SiH₄(g) → SiH₃* + H*, at two bonded surface atoms (bare Al and bare N) on AlN(10-10)", "sort": "dissociative adsorption", "process": "epitaxy on AlN from the vapour, or its doping, pretreatment or contamination", "equation": "SiH₄(g) → SiH₃* + H*", "surface": "AlN(10-10): the unreconstructed m-plane. It is clean. The site is two bonded surface atoms (Al and N), which are bare. In the equation, * marks a group on the surface.", "molecules": ["silane"], "series": [{"series": "dissociative adsorption, as the crystal changes (reaction: SiH₄(g) → SiH₃* + H*; face: (10-10); cover of the other sites: none; site: two bonded surface atoms)", "what_changes": "the crystal", "here": "AlN, at two bonded surface atoms (bare Al and bare N)"}, {"series": "dissociative adsorption, as the reaction changes (crystal: AlN; face: (10-10); cover of the other sites: none; at two bonded surface atoms (bare Al and bare N))", "what_changes": "the reaction", "here": "SiH₄(g) → SiH₃* + H*"}, {"series": "dissociative adsorption, as the face changes (reaction: SiH₄(g) → SiH₃* + H*; crystal: AlN; cover of the other sites: none)", "what_changes": "the face", "here": "(10-10), at two bonded surface atoms (bare Al and bare N)"}, {"series": "dissociative adsorption, as the site changes (reaction: SiH₄(g) → SiH₃* + H*; crystal: AlN; face: (10-10); cover of the other sites: none)", "what_changes": "the site", "here": "at two bonded surface atoms (bare Al and bare N)"}], "method": {"slab": "The slab has 6 atomic layers, and was built at the bulk's r²SCAN+rVV10 lattice constants. Its lowest two layers are held, as is the underside's ending of H. The top's reconstruction and cover were chosen, and weren't tested against others. For this record DFT relaxed all but the 48 held atoms of the slab's 112 (Al₄₈N₄₈H₁₆), in a periodic cell of 12.42 by 9.95 Å at 90° (1.23 nm²) that is 25 Å high.", "dft": "Plane-wave PAW DFT in our DFT code, with a cutoff of 510 eV (around which the plane waves fade out), a 2×2 mesh of k-points shifted from Γ by 0.5 and 0.5 of a step, Gaussian smearing of 0.02 eV and a dipole correction. Each gas is one molecule in a box, at the same cutoff. Structures were converged on r²SCAN+rVV10's own forces, to 0.03 eV/Å unless a doubt says otherwise, by our optimiser, in which a learned potential only chooses the next point. Each energy is then a single point with a search for lower electronic states, magnetic ones included. The values in HSE06-D3(BJ), rev-vdW-DF2, RPBE and ωB97M-V are such single points on r²SCAN+rVV10's structures, and not those methods' own minima or saddles. RPBE has no dispersion term, so can put a state that dispersion binds, as it does a large adsorbed molecule, far too high.", "search": "Paths were searched with the potential PET-MAD (PET-MAD-S 1.6, learned from r²SCAN without spin), with D3(BJ) added. From 2 choices of reacting atoms it relaxed 95 poses with the bonds half made, tried to climb from 14 of them to saddles, and drove the bonds from 10 other starts, and found 14 paths, repeats included. The choices were of these sorts: SiH₃ goes to the Al atom and H to the N atom; SiH₃ goes to the N atom and H to the Al atom. 3 of the lowest paths were then tried in DFT. The record gives one that runs downhill from the gas if there is one, and otherwise the lowest, preferring those without side reactions. Each saddle has a negative curvature in DFT, and was followed down on both sides. A lower path, or another reaction altogether, may exist. Any barrier between the gas and the path's start wasn't searched for in DFT.", "zero_point_terms": "They are harmonic, from the vibrations of 11 atoms at and around the reacting bonds, with all the others held. Each is for r²SCAN+rVV10's own states, and needn't suit a method whose value is between others.", "warnings": "The optimiser's points go through the program's interface for dynamics, which can warn of a trajectory's energy whenever the search jumps to an unrelated structure. A real change of electronic state at a given structure shows against its single point, and is then listed as a doubt."}, "known_errors": ["This sort of step missed our check against measurements. Against 3 measured activation energies of hydrides' and HCl's sticking on Si(001) and Ge(001), with zero-point terms added and the lowest of our mechanisms for each, r²SCAN+rVV10 was off by 0.33 eV on average (98% of their mean size), and too low in each. On the same structures the error was 0.26 eV (77%) in HSE06-D3(BJ), 0.21 eV (62%) in rev-vdW-DF2, 0.19 eV (57%) in RPBE. An apparent activation energy of sticking is only a rough measure of the saddle's energy from the gas.", "In 94 random steps of this kind, a second search with two to four times the tries found a path more than 0.1 eV lower, or one with no barrier, in 6, where barriers averaged 1.0 eV. Six slower ones hadn't ended, and neither search can find a mechanism that wasn't among its routes.", "On our structures, mostly of non-metals, VASP's single points repeated 133 of r²SCAN+rVV10's barriers to 0.008 eV on average (1% of their mean size), and 159 reaction energies to 0.012 eV (1%). A finer k-mesh moved such values by under 0.01 eV on average (under 1%), and by 0.17 eV at most.", "Energies are electronic ones, extrapolated to no smearing, with no zero-point, thermal or entropy terms and no spin–orbit coupling. They hold for this slab and coverage, and the slab's size wasn't varied for this case."], "reacting_bonds": {"site_and_mechanism": "SiH₃ goes to the N atom and H to the Al atom", "bonds_to_form": ["Si113–N6", "H114–Al2"], "bonds_to_break": ["Si113–H114"]}, "outcome": "One saddle was found on the path.", "values": [{"quantity": "barrier", "definition": "The energy of the saddle less that of the path's start.", "eV": {"r²SCAN+rVV10": 0.03, "HSE06-D3(BJ)": -0.01, "rev-vdW-DF2": 0.06, "RPBE": 0.1, "ωB97M-V": 0.05}, "agreement": "The slab's 4 methods with dispersion lie on both sides of zero, and span 0.07 eV.", "zero_point_term_to_add_eV": {"r²SCAN+rVV10": 0.0}}, {"quantity": "saddle's energy from the gas", "definition": "The energy of the saddle less that of the reactants apart. It's negative where the saddle lies below the gas's level.", "eV": {"r²SCAN+rVV10": -0.51, "HSE06-D3(BJ)": -0.68, "rev-vdW-DF2": -0.41, "RPBE": 0.03, "ωB97M-V": -0.5}, "agreement": "The slab's 4 methods with dispersion agree on the sign, and span 0.27 eV, or 53% of r²SCAN+rVV10's value.", "zero_point_term_to_add_eV": {"r²SCAN+rVV10": 0.07}}, {"quantity": "reverse barrier", "definition": "The energy of the saddle less that of the path's end.", "eV": {"r²SCAN+rVV10": 2.08, "HSE06-D3(BJ)": 2.09, "rev-vdW-DF2": 1.96, "RPBE": 1.77, "ωB97M-V": 2.12}, "agreement": "The slab's 4 methods with dispersion span 0.16 eV, or 8% of r²SCAN+rVV10's value.", "zero_point_term_to_add_eV": {"r²SCAN+rVV10": 0.0}}, {"quantity": "adsorption energy", "definition": "The energy of the path's start less that of the reactants apart. It's negative where the gas binds, before it reacts. Only places near the reacting sites were searched.", "eV": {"r²SCAN+rVV10": -0.54, "HSE06-D3(BJ)": -0.67, "rev-vdW-DF2": -0.47, "RPBE": -0.07, "ωB97M-V": -0.55}, "agreement": "The slab's 4 methods with dispersion agree on the sign, and span 0.20 eV, or 37% of r²SCAN+rVV10's value. RPBE, without dispersion, has the same sign as r²SCAN+rVV10.", "zero_point_term_to_add_eV": {"r²SCAN+rVV10": 0.07}}, {"quantity": "reaction energy", "definition": "The energy of the path's end less that of the reactants apart. It's negative where the step releases energy. The product is the minimum in which this path ends, and may not be the lowest.", "eV": {"r²SCAN+rVV10": -2.58, "HSE06-D3(BJ)": -2.77, "rev-vdW-DF2": -2.38, "RPBE": -1.75, "ωB97M-V": -2.61}, "agreement": "The slab's 4 methods with dispersion agree on the sign, and span 0.39 eV, or 15% of r²SCAN+rVV10's value. RPBE, without dispersion, has the same sign as r²SCAN+rVV10.", "zero_point_term_to_add_eV": {"r²SCAN+rVV10": 0.07}}], "rate_constants": {"about": "log₁₀ of rates in s⁻¹ over one saddle at one site, by harmonic transition-state theory. Each takes its method's energies, and r²SCAN+rVV10's quantum vibrations of the atoms that the zero-point terms cover, with those under 50 cm⁻¹ raised to that. The spread is that of the methods with dispersion. It isn't the whole error, since tunnelling, other paths, anharmonic motion and the other atoms' entropy are left out. None is given where a barrier is too low for the theory, or from a molecule that the method binds by under 3kT. They haven't been checked against measurements, and aren't rates of growth or etching.", "tables": [{"of": "From the gas over the saddle. It's for a free site and an ideal gas at 1 Torr, and holds while adsorbed molecules mostly desorb again. None is given where they would mostly fill the site.", "rates": [{"celsius": 1100, "log10_per_second": {"r²SCAN+rVV10": 4.2, "HSE06-D3(BJ)": null, "rev-vdW-DF2": 3.9, "RPBE": 2.3, "ωB97M-V": 4.2}}, {"celsius": 1350, "log10_per_second": {"r²SCAN+rVV10": 4.1, "HSE06-D3(BJ)": 4.6, "rev-vdW-DF2": 3.8, "RPBE": 2.4, "ωB97M-V": 4.0}, "spread_in_decades": 0.8}, {"celsius": 1600, "log10_per_second": {"r²SCAN+rVV10": 4.0, "HSE06-D3(BJ)": 4.4, "rev-vdW-DF2": 3.7, "RPBE": 2.5, "ωB97M-V": 4.0}, "spread_in_decades": 0.7}]}, {"of": "From the path's start over the saddle. The molecule can desorb instead, so this doesn't rank gases by how readily they react.", "rates": [{"celsius": 1100, "log10_per_second": {"r²SCAN+rVV10": 11.7, "HSE06-D3(BJ)": null, "rev-vdW-DF2": 11.6, "RPBE": null, "ωB97M-V": 11.6}}, {"celsius": 1350, "log10_per_second": {"r²SCAN+rVV10": 11.7, "HSE06-D3(BJ)": null, "rev-vdW-DF2": null, "RPBE": null, "ωB97M-V": 11.7}}]}, {"of": "Backwards from the path's end over the saddle.", "rates": [{"celsius": 1100, "log10_per_second": {"r²SCAN+rVV10": 5.9, "HSE06-D3(BJ)": 5.8, "rev-vdW-DF2": 6.3, "RPBE": 7.0, "ωB97M-V": 5.7}, "spread_in_decades": 0.6}, {"celsius": 1350, "log10_per_second": {"r²SCAN+rVV10": 7.0, "HSE06-D3(BJ)": 7.0, "rev-vdW-DF2": 7.4, "RPBE": 8.0, "ωB97M-V": 6.9}, "spread_in_decades": 0.5}, {"celsius": 1600, "log10_per_second": {"r²SCAN+rVV10": 7.9, "HSE06-D3(BJ)": 7.9, "rev-vdW-DF2": 8.2, "RPBE": 8.7, "ωB97M-V": 7.8}, "spread_in_decades": 0.4}]}]}, "states": {"about": "All of these are r²SCAN+rVV10's, unless a key names another method. An atom's number is its place in the cell, and a bonded neighbour is any atom within about 1.3 times the sum of the covalent radii, which at a saddle can be a mere contact. Energies count from the surface before the step, with any arriving gas far away. An imaginary wavenumber is from DFT's curvature along a direction that the optimiser's model gave, so its size is a lower limit. Stiff vibrations are the harmonic ones above 1300 cm⁻¹, of the atoms around the reacting bonds alone. A slab's gap and edges are those of the whole thin slab at its k-points, surface states and underside included, so they aren't the material's own. Those points omit Γ, so they can overstate even the slab's gap, and serve only to compare states. Where a molecule has no bound empty level, its LUMO is a state of its box. The dipole is the whole cell's, and is positive where its positive end is on top.", "in_order": [{"state": "the surface before the step", "is": "a minimum", "bonded_neighbours_Å": {"Al2": "N6 1.76, N22 1.84, N23 1.84", "N6": "Al2 1.76, Al26 1.83, Al27 1.83"}, "bader_charges_e": {"Al2": 2.43, "N6": -2.42}, "gap_eV": {"r²SCAN+rVV10": 3.45, "HSE06-D3(BJ)": 4.18}, "band_edges_from_the_vacuum_eV": {"r²SCAN+rVV10": {"highest_filled": -5.82, "lowest_empty": -2.37}, "HSE06-D3(BJ)": {"highest_filled": -6.3, "lowest_empty": -2.12}}, "dipole_e_Å": 0.98}, {"state": "the arriving gas", "is": "a molecule of SiH₄", "lengths_Å": {"Si113–H114": 1.48}, "stiff_vibrations_per_cm": [2237, 2242, 2243, 2244], "bonded_neighbours_Å": {"Si113": "H116 1.48, H115 1.48, H114 1.48, H117 1.48", "H114": "Si113 1.48"}, "bader_charges_e": {"Si113": 2.77, "H114": -0.69}, "homo_lumo_gap_eV": {"r²SCAN+rVV10": 8.81, "HSE06-D3(BJ)": 9.0}}, {"state": "the path's start", "is": "a minimum", "energy_eV": -0.54, "lengths_Å": {"Si113–N6": 3.01, "H114–Al2": 1.9, "Si113–H114": 1.53}, "stiff_vibrations_per_cm": [2008, 2204, 2273, 2296], "bonded_neighbours_Å": {"Al2": "N6 1.78, N23 1.85, N22 1.85, H114 1.90, Si113 2.93", "N6": "Al2 1.78, Al27 1.83, Al26 1.83", "Si113": "H117 1.47, H115 1.47, H116 1.49, H114 1.53, Al2 2.93", "H114": "Si113 1.53, Al2 1.90"}, "bader_charges_e": {"Al2": 2.47, "N6": -2.41, "Si113": 2.77, "H114": -0.79, "sum over the atoms from the gas": -0.05}, "gap_eV": {"r²SCAN+rVV10": 3.4, "HSE06-D3(BJ)": 4.13}, "dipole_e_Å": 1.19, "other_bonds_since_the_reactants": "Al2–Si113 formed"}, {"state": "the saddle", "is": "a saddle", "energy_eV": -0.51, "lengths_Å": {"Si113–N6": 2.54, "H114–Al2": 1.82, "Si113–H114": 1.56}, "angles_deg": {"H114–Si113–N6": 77, "Si113–H114–Al2": 111}, "imaginary_wavenumber_per_cm": 80, "stiff_vibrations_per_cm": [1316, 1822, 2125, 2249, 2282], "bonded_neighbours_Å": {"Al2": "N6 1.79, N22 1.85, N23 1.85, H114 1.82, Si113 2.79", "N6": "Al2 1.79, Al27 1.83, Al26 1.83", "Si113": "H115 1.47, H117 1.47, H116 1.50, H114 1.56, Al2 2.79", "H114": "Si113 1.56, Al2 1.82"}, "bader_charges_e": {"Al2": 2.48, "N6": -2.4, "Si113": 2.77, "H114": -0.8, "sum over the atoms from the gas": -0.09}, "gap_eV": {"r²SCAN+rVV10": 3.4, "HSE06-D3(BJ)": 4.13}, "dipole_e_Å": 0.96}, {"state": "the path's end", "is": "a minimum", "energy_eV": -2.58, "lengths_Å": {"Si113–N6": 1.72, "H114–Al2": 1.61, "Si113–H114": 2.78}, "stiff_vibrations_per_cm": [1795, 1828, 2259, 2274], "bonded_neighbours_Å": {"Al2": "H114 1.61, N23 1.88, N22 1.88, N6 1.96", "N6": "Si113 1.72, Al27 1.92, Al26 1.92, Al2 1.96", "Si113": "H115 1.47, H116 1.48, H117 1.58, N6 1.72", "H114": "Al2 1.61"}, "bader_charges_e": {"Al2": 2.46, "N6": -2.48, "Si113": 2.88, "H114": -0.76, "sum over the atoms from the gas": -0.03}, "gap_eV": {"r²SCAN+rVV10": 3.31, "HSE06-D3(BJ)": 4.07}, "dipole_e_Å": 0.92, "other_bonds_since_the_reactants": "Al10–H117 formed"}]}, "structures": {"about": "Positions in Å of the reacting groups and the atoms that hold them, with the vacuum along +z. The slab is periodic in its plane, so two bonded atoms may be printed a cell apart. The minima and saddles are r²SCAN+rVV10's.", "the path's start": "Al2 4.66 2.57 13.59; N6 4.66 4.34 13.73; Al10 4.66 7.56 13.52; N22 3.11 1.85 12.88; N23 6.20 1.85 12.88; Al26 3.11 4.92 12.95; Al27 6.20 4.92 12.95; Si113 4.65 3.09 16.47; H114 4.66 1.99 15.41; H115 3.40 3.85 16.37; H116 4.65 2.25 17.70; H117 5.91 3.86 16.38", "the saddle": "Al2 4.66 2.55 13.61; N6 4.66 4.34 13.74; Al10 4.66 7.57 13.51; N22 3.11 1.86 12.88; N23 6.20 1.86 12.88; Al26 3.11 4.92 12.95; Al27 6.20 4.92 12.95; Si113 4.66 3.63 16.18; H114 4.65 2.27 15.41; H115 3.37 4.35 16.13; H116 4.66 2.92 17.50; H117 5.95 4.34 16.13", "the path's end": "Al2 4.66 2.42 13.85; N6 4.66 4.38 13.78; Al10 4.66 7.54 13.63; N22 3.13 1.88 12.89; N23 6.18 1.88 12.89; Al26 3.06 4.93 12.88; Al27 6.26 4.93 12.88; Si113 4.66 4.99 15.39; H114 4.66 2.21 15.44; H115 3.42 4.78 16.17; H116 5.89 4.77 16.17; H117 4.66 6.56 15.25"}, "run_times": ["relaxations with the learned potential PET-MAD and D3(BJ) (112 atoms): 51 s on 8 vCPUs (AMD EPYC).", "search for the step's paths with the learned potential PET-MAD and D3(BJ) (117 atoms): 2,649 s on 16 vCPUs (AMD EPYC).", "r²SCAN+rVV10 relaxation in our DFT code, with the learned potential PET-MAD choosing the steps, 3 runs (112 to 117 atoms): 81 to 197 s each on 16 vCPUs (AMD EPYC, Intel Xeon).", "r²SCAN+rVV10 single point in our DFT code, with a search for lower electronic states, 6 runs (112 to 117 atoms): 98 to 182 s each on 16 vCPUs (AMD EPYC, Intel Xeon).", "r²SCAN+rVV10 relaxation of a molecule in our DFT code, with the learned potential PET-MAD choosing the steps (5 atoms): 19 s on 8 vCPUs (AMD EPYC).", "r²SCAN+rVV10 single point of a molecule in our DFT code, with a search for lower electronic states (5 atoms): 20 s on 8 vCPUs (AMD EPYC).", "r²SCAN+rVV10 search for saddles and their ends in our DFT code, with the learned potential PET-MAD choosing the steps (117 atoms): 719 s on 16 vCPUs (Intel Xeon).", "rev-vdW-DF2 single point of a molecule in our DFT code, with a search for lower electronic states (5 atoms): 10 s on 8 vCPUs (AMD EPYC).", "RPBE single point of a molecule in our DFT code, with a search for lower electronic states (5 atoms): 6 s on 8 vCPUs (AMD EPYC).", "HSE06-D3(BJ) single point of a molecule in our DFT code, with a search for lower electronic states (5 atoms): 15 s on 8 vCPUs (AMD EPYC).", "ωB97M-V single point of a molecule in our DFT code, with a search for lower electronic states (5 atoms): 37 s on 8 vCPUs (AMD EPYC).", "rev-vdW-DF2 single point in our DFT code, with a search for lower electronic states (112 atoms): 79 s on 16 vCPUs (AMD EPYC).", "RPBE single point in our DFT code, with a search for lower electronic states (112 atoms): 56 s on 16 vCPUs (AMD EPYC).", "HSE06-D3(BJ) single point in our DFT code, with a search for lower electronic states (112 atoms): 18 s on one H200.", "ωB97M-V single point in our DFT code, with a search for lower electronic states (112 atoms): 44 s on one H200.", "rev-vdW-DF2 single points on 3 structures in our DFT code, with a search for lower electronic states (117 atoms): 208 s on 16 vCPUs (AMD EPYC).", "RPBE single points on 3 structures in our DFT code, with a search for lower electronic states (117 atoms): 175 s on 16 vCPUs (AMD EPYC).", "HSE06-D3(BJ) single points on 3 structures in our DFT code, with a search for lower electronic states (117 atoms): 48 s on one H200.", "ωB97M-V single points on 3 structures in our DFT code, with a search for lower electronic states (117 atoms): 123 s on one H200.", "r²SCAN+rVV10 force constants by finite differences in our DFT code, 4 runs (112 to 117 atoms): 480 to 1,077 s each on 16 vCPUs (AMD EPYC, Intel Xeon).", "r²SCAN+rVV10 force constants by finite differences in our DFT code (5 atoms): 48 s on 8 vCPUs (AMD EPYC)."]}